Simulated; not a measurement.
{"kind": "the pinning of a ferroelectric domain wall by a point defect", "material": "ZnO", "phase": "wurtzite (P6₃mc), whose non-polar parent has flat hexagonal layers. That phase is assumed, and needn't be the stable one, nor switch in practice", "condition": "on its own relaxed lattice", "wall": "180° wall on (10-10), the zigzag inversion boundary IDB*", "defect": "a proton bound to O, with a charge of +1", "site": "at (0.667, 0.333, 0) of the non-polar parent's cell", "method": "Plane-wave PAW DFT at 0 K, with no applied field and no zero-point energy, in our DFT code, whose builds are named with the runs below. The main method is r²SCAN+rVV10, on whose forces the structures were relaxed. The periodic cell has 216 sites and two walls, and is 25 Å long. Its vectors are held at the clean cell's, midway through a step. The defect repeats every 9.7 Å along the wall, one to 101 Å², and every energy is for that area. A uniform background balances its charge, with no correction. Its images make a charged sheet, whose field can attract a wall that is more polarisable than a domain. One wall was put at 4 places, 2.8 Å apart. At each, the defect began on its own site, wherever the switching had carried that, and its diffusion wasn't searched. Deep in a domain the defect lies 7.4 Å or more from either wall. Each time DFT relaxed it, the learned potential PET-MAD then relaxed 11 shaken copies, and DFT tried the lowest other forms that it found, and those from the wall's other places, if any. A wall's stated distance leaves out any slide or lean of under a fifth of a step. At its lowest place, the host's moves and any empty site count from a clean cell whose wall lies only about there, which can shift them by 0.1 Å or more. A climbing elastic band joins each place to the next. It began on the clean wall's path, and on another too where PET-MAD found a lower one from other orders of the moving rows. The wall was held flat, so that all the rows of atoms in one plane reverse together, and PET-MAD proposed the band's steps. A wall that moves row by row meets lower barriers. The values in r²SCAN, PBEsol, LDA and HSE06 are single points on the main method's structures, stretched to each one's own lattice, which tend to agree better than separate relaxations would. Our DFT code's energies are on a shifted 2×2×1 k-mesh, at a cutoff of 540 eV (510 in HSE06). Its search for lower electronic states was on for each of those points, which were closed shells, without spin.", "numerical_checks": "For 55 cases in AlN, GaN and ZnO, a cell of 1.5 or 2 times the area, with longer columns, changed 54 bindings by 0.012 eV on average (7% of their mean size, and 0.15 eV at most, though some under 0.04 eV rose by half or more), and one by 0.22 eV, or 46% (GaN's N vacancy with a charge of +3, which took another form in the wider cell). But the barrier through the defect, less the clean wall's, fell in 46 of the 47 that have one, on average by about 100% of its mean size, and in nine enough to change its sign. For three defects in PbTiO₃, at 2.25 times the area, those two changes were 27% and 87%. For six at HfO₂'s Pbca wall, at twice the area, they were 7% and 104%, and for a charged vacancy the second changed sign. At another of HfO₂'s (010) walls three bindings fell by 8 to 38%, most for a charged vacancy that had held the wall partway through a step. So barriers, and such bindings, hold only for the cell that is named. Other walls of fluorites, and the niobates, hadn't been compared so. In 16 cases VASP's bindings on the same structures differed by 4% on average. Three times as many shaken copies changed none of 15 defects in AlN, HfO₂ and PbTiO₃ by over 1 meV, but shakes can miss a lower form altogether. Only fluorites can have had such starts, and the method says if they did. ", "series": ["The 180° wall on (10-10), the zigzag inversion boundary IDB*, in ZnO, on its own relaxed lattice, with a defect at (0.667, 0.333, 0) of the non-polar parent's cell, in a supercell of 216 sites, changing the defect"], "lab_check": "No measured barrier or binding energy was found, nor any directly measured wall energy, so those are unchecked. The main method met five of six marks on walls' structure and gap, which were set beforehand. At GaN's (10-10) wall one domain's Ga layers lie 7.5 pm along c from the other's N layers, against a measured 8 ± 1 (7% less), and the wall expands by 4.7 pm, against 0 ± 4, which is the miss (1.7% of the planes' spacing; Labat et al., doi:10.1021/acsnano.5b03857). That plane is lower than (11-20), as is seen. The gap there is unchanged within 0.4%, where luminescence suggests a fall of 0.55% (arXiv:1607.04036). That met its mark only barely, so small changes of a gap shouldn't be trusted. In GaN with 31% Sc, the steps between facing columns are 2% larger for the metals, and 15% smaller for N, than those imaged in a film that its authors modelled at that share (arXiv:2312.08645).", "frame": "The wall lies in the xy plane, with the domain A above it and B below, and a step moves it upwards, so that B grows. From the non-polar parent, A's cations are shifted against its anions towards +x, and B's towards −x, and at a 90° wall both towards +z as well. A row is a line of atoms along x.", "meanings": "The binding energy is how far the lowest of the wall's places lies below the defect deep in the domain that it prefers. It's about zero or negative for a defect that repels the wall. The highest climb is the largest rise from any place to a later one as the wall passes, where steps beyond those calculated are taken to have the clean barrier.", "binding_energy_eV": {"r²SCAN+rVV10": 0.403, "r²SCAN": 0.366, "PBEsol": 0.351, "LDA": 0.393, "HSE06": 0.332}, "energy_deep_in_B_less_that_deep_in_A_eV": {"r²SCAN+rVV10": 0.0, "r²SCAN": 0.0, "PBEsol": 0.0, "LDA": 0.0, "HSE06": 0.0}, "clean_wall's_barrier_eV": {"r²SCAN+rVV10": 1.5, "r²SCAN": 1.477, "PBEsol": 1.46, "LDA": 1.59, "HSE06": 1.474}, "barrier_of_the_step_through_the_defect_upwards_and_downwards_eV": {"r²SCAN+rVV10": [0.925, 1.397], "r²SCAN": [0.962, 1.404], "PBEsol": [0.879, 1.295], "LDA": [0.899, 1.358], "HSE06": [1.014, 1.438]}, "highest_climb_to_pass_the_defect_upwards_and_downwards_eV": {"r²SCAN+rVV10": [1.924, 1.926], "r²SCAN": [1.867, 1.867], "PBEsol": [1.825, 1.832], "LDA": [1.999, 2.005], "HSE06": [1.833, 1.832]}, "agreement": "The methods agree on the sign of the defect's binding energy to the wall, and span 18% of the largest value. The methods agree on the sign of the barrier of the step through the defect, as the mean of its two directions, less the clean wall's, and span 46% of the largest value. The methods agree on the sign of the highest climb to pass the defect, in the harder direction, less the clean wall's barrier, and span 16% of the largest value.", "as_the_wall_passes": {"states": ["defect deep in A", "wall 4.7 Å below the proton's anion", "top of band 1", "wall 1.9 Å below the proton's anion", "top of band 2", "wall 0.9 Å above the proton's anion", "top of band 3", "wall 3.7 Å above the proton's anion", "defect deep in B"], "energies_eV": {"r²SCAN+rVV10": [0.0, 0.016, 1.523, 0.069, 0.994, -0.403, 1.522, -0.017, 0.0], "r²SCAN": [0.0, 0.015, 1.501, 0.076, 1.038, -0.366, 1.501, -0.018, 0.0], "PBEsol": [0.0, 0.013, 1.482, 0.065, 0.945, -0.351, 1.475, -0.017, 0.0], "LDA": [0.0, 0.014, 1.612, 0.065, 0.964, -0.393, 1.605, -0.016, 0.0], "HSE06": [0.0, 0.016, 1.5, 0.092, 1.106, -0.332, 1.501, -0.02, 0.0]}}, "in_r²SCAN+rVV10": {"clean_wall_energy_mJ_per_m2": 185, "single_domain": {"lattice_Å": {"a": 3.226, "c": 5.195}, "change_of_polarisation_as_the_wall_passes_by_Berry_phases_µC_per_cm2": 170.3}, "deep_in_A": {"a proton bound to O": {"distances_to_the_nearest_counter_ions_Å": [0.97, 2.67], "Bader_charge": 0.53}, "furthest_move_of_a_host_atom": "Zn, by 0.79 Å"}, "deep_in_B": {"a proton bound to O": {"distances_to_the_nearest_counter_ions_Å": [0.97, 2.66], "Bader_charge": 0.53}, "furthest_move_of_a_host_atom": "Zn, by 0.79 Å"}, "at_the_lowest_of_the_wall's_places": {"a proton bound to O": {"distances_to_the_nearest_counter_ions_Å": [0.97, 2.48], "Bader_charge": 0.55}, "furthest_move_of_a_host_atom": "Zn, by 0.88 Å"}}, "from_the_last_filled_level_to_the_first_empty_one_on_the_k-mesh_deep_in_A_deep_in_B_and_at_the_lowest_place_eV": {"about": "The charged sheet bends the bands across this cell, which can narrow these by 1 eV or more, and in a squat cell its images can widen them. So they're neither the crystal's gap nor a lone defect's level.", "r²SCAN+rVV10": [1.82, 1.82, 1.81], "HSE06": [3.02, 3.02, 3.0], "with_the_walls_and_no_defect": {"r²SCAN+rVV10": 2.0, "HSE06": 3.25}}, "structure_in_r²SCAN+rVV10": {"about": "The atoms within 3.9 Å of the defect at the lowest of the wall's places, in Å from it.", "atoms": ["H 0.000 0.000 0.000", "O -0.899 0.003 0.367", "Zn 2.095 0.005 0.632", "Zn -1.510 -1.721 -0.545", "Zn -1.509 1.727 -0.545", "Zn -0.635 0.004 2.398", "O 1.849 -1.586 -0.473", "O 1.850 1.596 -0.474", "O 1.343 0.004 2.382", "O -0.782 -1.608 -2.342", "O -0.781 1.616 -2.342", "Zn 1.195 -1.599 -2.345", "Zn 1.196 1.607 -2.345", "O -0.799 -3.214 0.434", "O -0.799 3.221 0.434", "Zn 1.234 -3.206 0.416", "Zn 1.234 3.215 0.416", "Zn -1.387 0.004 -3.307", "O 1.810 0.004 -3.282", "O -3.458 -1.601 -0.510", "O -3.456 1.608 -0.510", "O -1.311 -1.583 3.272", "O -1.311 1.591 3.272"]}, "notes_on_the_results": {"doubts": ["Deep in A the defect shifted 1 of the rows beside it by over a third of a reversal.", "Deep in B the defect shifted 1 of the rows beside it by over a third of a reversal."]}, "run_times": ["r²SCAN+rVV10 relaxation of the unit cell in our DFT code, with starts or steps proposed by the learned potential PET-MAD, and its Berry phases (4 atoms): 22 s on 8 vCPUs (AMD EPYC).", "r²SCAN+rVV10 relaxations and elastic bands of a clean wall in our DFT code, with starts or steps proposed by the learned potential PET-MAD (36 atoms): 310 s on 8 vCPUs (AMD EPYC).", "r²SCAN+rVV10 single points in our DFT code, with a search for lower electronic states (36 atoms): 49 s on 8 vCPUs (AMD EPYC).", "r²SCAN+rVV10 relaxations and elastic bands of the clean wall in the defect's cell, in our DFT code, with starts or steps proposed by the learned potential PET-MAD (216 atoms): 1,826 s on 32 vCPUs (AMD EPYC).", "r²SCAN+rVV10 relaxations of the defect with the wall at one place, in our DFT code, with starts or steps proposed by the learned potential PET-MAD, 6 runs (217 atoms): 558 to 733 s each on 16 vCPUs (AMD EPYC).", "r²SCAN+rVV10 relaxations in our DFT code, where the defect's forms at the wall's places differed, from each other's (217 atoms): 692 s on 16 vCPUs (AMD EPYC).", "r²SCAN+rVV10 elastic bands of one step of the wall, in our DFT code, with starts or steps proposed by the learned potential PET-MAD, 3 runs (217 atoms): 1,661 to 6,371 s each on 16 vCPUs (AMD EPYC).", "r²SCAN+rVV10 single points in our DFT code, with a search for lower electronic states, 2 runs (216 to 217 atoms): 296 to 625 s each on 16 vCPUs (AMD EPYC).", "r²SCAN relaxation of the unit cell in our DFT code, with starts or steps proposed by the learned potential PET-MAD, and its Berry phases (4 atoms): 23 s on 8 vCPUs (AMD EPYC).", "r²SCAN single points in our DFT code, with a search for lower electronic states, 2 runs (216 to 217 atoms): 309 to 392 s each on 16 vCPUs (AMD EPYC).", "PBEsol relaxation of the unit cell in our DFT code, with starts or steps proposed by the learned potential PET-MAD, and its Berry phases (4 atoms): 19 s on 8 vCPUs (AMD EPYC).", "PBEsol single points in our DFT code, with a search for lower electronic states, 2 runs (216 to 217 atoms): 269 to 549 s each on 16 vCPUs (AMD EPYC).", "LDA relaxation of the unit cell in our DFT code, with starts or steps proposed by the learned potential PET-MAD, and its Berry phases (4 atoms): 22 s on 8 vCPUs (AMD EPYC).", "LDA single points in our DFT code, with a search for lower electronic states, 2 runs (216 to 217 atoms): 228 to 519 s each on 16 vCPUs (AMD EPYC).", "HSE06 relaxation of the unit cell in our DFT code, with starts or steps proposed by the learned potential PET-MAD (4 atoms): 25 s on 8 vCPUs (AMD EPYC).", "HSE06 single points in our DFT code, with a search for lower electronic states, 2 runs (216 to 217 atoms): 111 to 195 s each on one H200."]}